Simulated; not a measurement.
{"material": "amorphous Sc₀.₈Ta₀.₂O₁.₇ on InSb", "family": "amorphous insulators on silicon, germanium and other cubic channels", "design": {"channel": "InSb", "host": "Sc", "guest": "Ta", "share": 0.2, "nitrogen": 0}, "what": "one periodic stack of amorphous Sc₀.₈Ta₀.₂O₁.₇ and InSb(001), with two interfaces", "formula": "In48Sc53Ta13O124Sb40", "method": "A stack is periodic, with two abrupt interfaces on InSb(001), and has no native oxide, interlayer, hydrogen or fixed charge. Both of the channel's faces end in In. The insulator has just enough extra anions to take the electrons of the faces' cut bonds. The insulator was melted and quenched between the faces by the learned potential PET-MAD, with every mass set to 25 u, under restraints that keep the channel whole, its back bonds free of anions, the anions apart and the film unpolarised. Then r²SCAN relaxed it for up to about eight steps at one k-point, with the channel's inner planes held, and lined up the two sides by the potentials at their atoms. The insulator's edges are medians over 6 cells of the glass alone, which PET-MAD quenched and r²SCAN relaxed. They are from PBE0 with 1/ε∞ of exact exchange, in one snapshot of PET-MAD's zero-point and 300 K vibrations. The channel's edges are HSE06's at r²SCAN's lattice, with the valence edge raised as spin–orbit coupling raises r²SCAN's. The code is our DFT code, but for the channel's lattice and spin–orbit shift and the glass's ε∞, which are VASP's.", "check_against_measurements": {"summary": "This method failed its check, against internal photoemission from one group on 12 channels and photoemission from seven groups on silicon. Between channels, a change in the insulator's conduction edge over the channel's valence edge was 0.68 eV off (root mean square), where 0.5 was allowed and predicting no change gives 0.70. A change of insulator was 0.69 eV off for electrons, against 0.64, and 0.87 for holes, against 0.92. Without silica, both were about twice as far off as predicting no change. Against internal photoemission, the conduction edges of insulators other than silica lay 0.5 eV too low on silicon, on average, and 0.5 eV too high on germanium. Barriers for holes were 0.7 eV too high on average, and Al₂O₃'s and HfO₂'s on silicon 0.9 to 2.3 eV too high. Nine of the alloy channels weren't compared, SiGe among them. The channel's gap, which the barrier for electrons subtracts, is unchecked, as are the density, the permittivity and the bonds.", "properties": {}}, "caveats": ["The potential feels no long-range field, and it sets where the ions near the interface end up, and so the interface's dipole. Melting eight pairs again in r²SCAN moved their mean barriers by up to 0.7 eV, and the standard errors leave that out.", "A stack has a gap if r²SCAN gives it over 0.3 eV at its one k-point. The others are averaged in, and the mean is unsound if they are the majority.", "By our own rule, a cell is partly crystallised if its cations' strongest Bragg peak is over half a perfect crystal's. Glassy ones have 0.15 to 0.4 of it, and some lie between.", "The hybrid's gaps of these glasses can miss those of real films by about 2 eV either way. Silica's is 9.9 eV against a measured 8.9 (Afanas'ev and Stesmans, 2000)."], "caution": "Some of these results are doubtful; see the notes after them.", "this_stack": {"electron_barrier_ev": 3.017, "hole_barrier_ev": 2.743, "r2scan_gap_at_one_k_point_ev": 1.008}, "mean_of_all_stacks": {"electron_barrier_ev": 3.161, "hole_barrier_ev": 2.598, "percent_with_a_gap": 100.0}, "partly_crystallised": false, "strongest_bragg_peak_of_the_cations": 0.242, "mean_atom_of_the_channel_faces": {"bonds_to_insulator_anions": 2.25, "bonds_to_insulator_cations": 0.312, "bonds_along_the_face": 0.0, "share_with_under_four_bonds": 0.0}, "largest_force_left_ev_angstrom": 0.128, "quench_ps": 14.1, "structure_from_learned_potential": {"lattice_angstrom": [[13.113, 0.0, 0.0], [0.0, 13.113, 0.0], [0.0, 0.0, 33.681]], "sites_fractional": [["In", 0.0001, 0.0368, 0.4918], ["In", 0.2311, 0.2362, 0.502], ["In", 0.029, 0.5223, 0.4952], ["In", 0.2677, 0.7872, 0.4803], ["In", 0.4763, 0.9998, 0.5017], ["In", 0.7405, 0.2794, 0.4895], ["In", 0.4908, 0.5072, 0.4774], ["In", 0.7281, 0.7498, 0.4808], ["Sb", 0.1233, 0.3704, 0.4457], ["Sb", 0.3678, 0.1278, 0.4448], ["Sb", 0.1119, 0.8925, 0.4415], ["Sb", 0.3654, 0.6351, 0.4345], ["Sb", 0.6264, 0.3852, 0.4316], ["Sb", 0.8664, 0.1409, 0.4394], ["Sb", 0.6065, 0.8874, 0.4391], ["Sb", 0.8849, 0.6302, 0.4432], ["In", 0.0009, 0.2516, 0.3907], ["In", 0.2524, 0.0032, 0.3914], ["In", 0.0019, 0.7529, 0.3904], ["In", 0.2434, 0.4928, 0.3914], ["In", 0.4959, 0.2458, 0.3909], ["In", 0.749, 0.0002, 0.3914], ["In", 0.5021, 0.7538, 0.3884], ["In", 0.7614, 0.5091, 0.3892], ["Sb", 0.125, 0.125, 0.3407], ["Sb", 0.375, 0.375, 0.3407], ["Sb", 0.125, 0.625, 0.3407], ["Sb", 0.375, 0.875, 0.3407], ["Sb", 0.625, 0.125, 0.3407], ["Sb", 0.875, 0.375, 0.3407], ["Sb", 0.625, 0.625, 0.3407], ["Sb", 0.875, 0.875, 0.3407], ["In", 0.0, 0.0, 0.292], ["In", 0.25, 0.25, 0.292], ["In", 0.0, 0.5, 0.292], ["In", 0.25, 0.75, 0.292], ["In", 0.5, 0.0, 0.292], ["In", 0.75, 0.25, 0.292], ["In", 0.5, 0.5, 0.292], ["In", 0.75, 0.75, 0.292], ["Sb", 0.125, 0.375, 0.2433], ["Sb", 0.375, 0.125, 0.2433], ["Sb", 0.125, 0.875, 0.2433], ["Sb", 0.375, 0.625, 0.2433], ["Sb", 0.625, 0.375, 0.2433], ["Sb", 0.875, 0.125, 0.2433], ["Sb", 0.625, 0.875, 0.2433], ["Sb", 0.875, 0.625, 0.2433], ["In", 0.0, 0.25, 0.1947], ["In", 0.25, 0.0, 0.1947], ["In", 0.0, 0.75, 0.1947], ["In", 0.25, 0.5, 0.1947], ["In", 0.5, 0.25, 0.1947], ["In", 0.75, 0.0, 0.1947], ["In", 0.5, 0.75, 0.1947], ["In", 0.75, 0.5, 0.1947], ["Sb", 0.125, 0.125, 0.146], ["Sb", 0.375, 0.375, 0.146], ["Sb", 0.125, 0.625, 0.146], ["Sb", 0.375, 0.875, 0.146], ["Sb", 0.625, 0.125, 0.146], ["Sb", 0.875, 0.375, 0.146], ["Sb", 0.625, 0.625, 0.146], ["Sb", 0.875, 0.875, 0.146], ["In", 0.0037, 0.0019, 0.0945], ["In", 0.2434, 0.2534, 0.0973], ["In", 0.9988, 0.5014, 0.0958], ["In", 0.2492, 0.7543, 0.0949], ["In", 0.4963, 0.0048, 0.0956], ["In", 0.7508, 0.2458, 0.0968], ["In", 0.4975, 0.5033, 0.0964], ["In", 0.7546, 0.7453, 0.0977], ["Sb", 0.1218, 0.3767, 0.0459], ["Sb", 0.361, 0.1284, 0.0461], ["Sb", 0.1305, 0.8793, 0.0423], ["Sb", 0.3816, 0.6346, 0.0449], ["Sb", 0.6014, 0.3571, 0.0491], ["Sb", 0.8737, 0.1266, 0.0479], ["Sb", 0.629, 0.8719, 0.0506], ["Sb", 0.8706, 0.6219, 0.0453], ["In", 0.9651, 0.2779, 0.9988], ["In", 0.2419, 0.0188, 0.9891], ["In", 0.9862, 0.7634, 0.9969], ["In", 0.256, 0.5019, 0.0011], ["In", 0.4328, 0.2907, 0.9977], ["In", 0.77, 0.9665, 0.0007], ["In", 0.544, 0.7293, 0.9986], ["In", 0.7164, 0.4949, 0.0071], ["Sc", 0.2712, 0.8902, 0.8012], ["O", 0.856, 0.1057, 0.6757], ["O", 0.3754, 0.5846, 0.8148], ["O", 0.6947, 0.7305, 0.6224], ["O", 0.7411, 0.8757, 0.5228], ["Ta", 0.0497, 0.3548, 0.6614], ["Sc", 0.6373, 0.2151, 0.7144], ["O", 0.8074, 0.5218, 0.5987], ["O", 0.9388, 0.3886, 0.8077], ["O", 0.4186, 0.906, 0.8028], ["Sc", 0.3255, 0.1226, 0.5914], ["O", 0.4807, 0.2397, 0.6954], ["O", 0.231, 0.0428, 0.6869], ["O", 0.0547, 0.7218, 0.8625], ["O", 0.3418, 0.237, 0.6351], ["Sc", 0.8602, 0.2016, 0.896], ["O", 0.0608, 0.8746, 0.6379], ["O", 0.9093, 0.8608, 0.8769], ["Ta", 0.4614, 0.3191, 0.5362], ["O", 0.4495, 0.0364, 0.7235], ["O", 0.8471, 0.6813, 0.822], ["Sc", 0.6298, 0.1371, 0.9445], ["O", 0.1851, 0.4089, 0.6627], ["Sc", 0.69, 0.5119, 0.5524], ["Ta", 0.5569, 0.9458, 0.7049], ["O", 0.7063, 0.2913, 0.8314], ["O", 0.5943, 0.8954, 0.7558], ["O", 0.7802, 0.9218, 0.5947], ["Sc", 0.0557, 0.3447, 0.7757], ["O", 0.5069, 0.4488, 0.7322], ["O", 0.4883, 0.6704, 0.7374], ["O", 0.6088, 0.4572, 0.6051], ["O", 0.905, 0.2893, 0.6682], ["Sc", 0.6246, 0.7375, 0.7472], ["Sc", 0.4213, 0.3064, 0.7507], ["O", 0.0996, 0.6338, 0.6921], ["O", 0.9197, 0.9099, 0.9885], ["O", 0.1307, 0.6737, 0.604], ["O", 0.0016, 0.7683, 0.7483], ["O", 0.3135, 0.9477, 0.9406], ["Sc", 0.7219, 0.4326, 0.6416], ["O", 0.5534, 0.065, 0.8125], ["O", 0.3342, 0.3882, 0.9652], ["O", 0.7171, 0.2331, 0.9126], ["Sc", 0.4699, 0.5274, 0.5988], ["Sc", 0.2603, 0.2634, 0.8241], ["O", 0.2338, 0.7659, 0.548], ["Sc", 0.1877, 0.1177, 0.7394], ["O", 0.6044, 0.9479, 0.6461], ["Sc", 0.8757, 0.1905, 0.6195], ["O", 0.4079, 0.3828, 0.582], ["Sc", 0.2118, 0.6824, 0.7313], ["O", 0.6211, 0.6, 0.981], ["Sc", 0.3005, 0.9045, 0.6733], ["Sc", 0.5216, 0.0079, 0.601], ["O", 0.2872, 0.7554, 0.7757], ["O", 0.2074, 0.2726, 0.5667], ["Sc", 0.9055, 0.7078, 0.8838], ["O", 0.8464, 0.8836, 0.6676], ["Ta", 0.0235, 0.1438, 0.8242], ["O", 0.3963, 0.8547, 0.5046], ["Ta", 0.753, 0.0091, 0.5485], ["O", 0.015, 0.0024, 0.8263], ["O", 0.6353, 0.802, 0.6928], ["Sc", 0.7541, 0.9974, 0.654], ["O", 0.7089, 0.6572, 0.5323], ["O", 0.375, 0.6212, 0.5602], ["O", 0.7001, 0.9341, 0.8564], ["Sc", 0.5683, 0.215, 0.8201], ["O", 0.4219, 0.4493, 0.6506], ["Sc", 0.6694, 0.619, 0.9231], ["Sc", 0.9364, 0.612, 0.6049], ["O", 0.1942, 0.8142, 0.6982], ["O", 0.2159, 0.9066, 0.8549], ["O", 0.445, 0.8606, 0.6823], ["O", 0.2749, 0.8625, 0.6143], ["O", 0.5348, 0.291, 0.8716], ["O", 0.3028, 0.3164, 0.8783], ["O", 0.7892, 0.2056, 0.7394], ["O", 0.1101, 0.3676, 0.9118], ["Ta", 0.1451, 0.8208, 0.5965], ["O", 0.9808, 0.5374, 0.8944], ["Sc", 0.5529, 0.7782, 0.6405], ["Ta", 0.9168, 0.1943, 0.7125], ["Sc", 0.9403, 0.919, 0.5935], ["O", 0.7601, 0.8959, 0.9408], ["O", 0.1861, 0.0739, 0.6027], ["O", 0.8638, 0.0517, 0.901], ["O", 0.5376, 0.1986, 0.603], ["O", 0.071, 0.8898, 0.5597], ["O", 0.7857, 0.733, 0.7375], ["Sc", 0.3688, 0.1402, 0.6824], ["Sc", 0.783, 0.7503, 0.6718], ["Sc", 0.4168, 0.0589, 0.7824], ["O", 0.8569, 0.3785, 0.8885], ["O", 0.1923, 0.125, 0.9454], ["O", 0.7438, 0.3901, 0.7555], ["Sc", 0.0856, 0.1751, 0.5747], ["O", 0.142, 0.388, 0.8234], ["O", 0.6555, 0.533, 0.8709], ["O", 0.9799, 0.0675, 0.6115], ["Sc", 0.8438, 0.985, 0.8449], ["O", 0.5656, 0.2592, 0.7643], ["O", 0.1511, 0.1388, 0.8615], ["Sc", 0.6738, 0.3625, 0.8823], ["Sc", 0.4289, 0.7085, 0.7896], ["O", 0.1368, 0.2037, 0.7895], ["O", 0.6021, 0.0234, 0.5467], ["O", 0.4861, 0.6399, 0.6406], ["O", 0.517, 0.8703, 0.8748], ["O", 0.901, 0.0002, 0.5396], ["Sc", 0.376, 0.8498, 0.5635], ["O", 0.6664, 0.5871, 0.7744], ["O", 0.6918, 0.5355, 0.6898], ["O", 0.3994, 0.3744, 0.4923], ["Sc", 0.099, 0.0671, 0.6518], ["Sc", 0.0673, 0.8746, 0.8624], ["Sc", 0.0141, 0.4046, 0.8616], ["Ta", 0.8654, 0.4781, 0.929], ["Ta", 0.2352, 0.6147, 0.56], ["O", 0.1967, 0.557, 0.9479], ["O", 0.4906, 0.2092, 0.9499], ["Ta", 0.8789, 0.7659, 0.7766], ["O", 0.8684, 0.1406, 0.8316], ["O", 0.2973, 0.6027, 0.6925], ["O", 0.7062, 0.1074, 0.9896], ["O", 0.9193, 0.6825, 0.659], ["Sc", 0.6701, 0.2197, 0.5772], ["O", 0.7552, 0.1507, 0.5292], ["O", 0.9793, 0.5211, 0.5528], ["O", 0.598, 0.2797, 0.5272], ["O", 0.1799, 0.566, 0.7744], ["Sc", 0.4401, 0.9676, 0.9085], ["Ta", 0.2554, 0.5073, 0.8135], ["O", 0.9607, 0.2115, 0.7724], ["O", 0.6464, 0.324, 0.6722], ["Sc", 0.757, 0.77, 0.5718], ["O", 0.9981, 0.2455, 0.8655], ["O", 0.3178, 0.3869, 0.7899], ["Sc", 0.9277, 0.9388, 0.9297], ["O", 0.0919, 0.2311, 0.6387], ["O", 0.7496, 0.1013, 0.6032], ["O", 0.3991, 0.0406, 0.6365], ["Sc", 0.6865, 0.6433, 0.8321], ["Sc", 0.4996, 0.3137, 0.6434], ["Ta", 0.6493, 0.481, 0.7379], ["O", 0.8248, 0.6212, 0.9277], ["O", 0.9143, 0.4246, 0.976], ["O", 0.1804, 0.575, 0.5124], ["O", 0.3729, 0.0872, 0.8834], ["O", 0.0096, 0.7249, 0.9377], ["Sc", 0.1871, 0.5626, 0.6548], ["O", 0.8494, 0.8939, 0.7931], ["O", 0.5814, 0.7455, 0.8082], ["O", 0.7221, 0.457, 0.9404], ["Sc", 0.219, 0.0233, 0.8978], ["O", 0.2607, 0.0248, 0.7756], ["O", 0.0444, 0.1156, 0.709], ["O", 0.9962, 0.4607, 0.6309], ["Sc", 0.2437, 0.4315, 0.9137], ["O", 0.0333, 0.3404, 0.7174], ["O", 0.0764, 0.9553, 0.9118], ["O", 0.3957, 0.0036, 0.5595], ["O", 0.5047, 0.8475, 0.5906], ["O", 0.6522, 0.0609, 0.7012], ["Sc", 0.1071, 0.6279, 0.9066], ["O", 0.9597, 0.2639, 0.5766], ["O", 0.7752, 0.3121, 0.6041], ["O", 0.3005, 0.2131, 0.7303], ["Sc", 0.8911, 0.3998, 0.5714], ["Sc", 0.2704, 0.356, 0.6117], ["O", 0.5808, 0.9939, 0.9289], ["O", 0.7107, 0.7353, 0.8818], ["O", 0.7846, 0.4044, 0.527], ["Sc", 0.0993, 0.2172, 0.9143], ["Ta", 0.6522, 0.8643, 0.9055], ["O", 0.9652, 0.2129, 0.9426], ["O", 0.233, 0.5078, 0.5979], ["O", 0.5821, 0.7618, 0.9391], ["Sc", 0.8197, 0.2885, 0.7927], ["O", 0.9043, 0.7532, 0.5818], ["O", 0.5408, 0.488, 0.5355], ["Sc", 0.4434, 0.5659, 0.6908], ["O", 0.1078, 0.1331, 0.5174], ["O", 0.3988, 0.2067, 0.8044], ["Sc", 0.029, 0.7661, 0.6873], ["Sc", 0.572, 0.9107, 0.8192], ["O", 0.212, 0.5374, 0.8683], ["Sc", 0.4162, 0.2288, 0.8981], ["O", 0.3807, 0.2017, 0.5377]]}, "structure_after_r2scan": {"lattice_angstrom": [[13.113, 0.0, 0.0], [0.0, 13.113, 0.0], [0.0, 0.0, 33.681]], "sites_fractional": [["In", 0.0072, 0.0451, 0.4902], ["In", 0.2421, 0.2422, 0.5021], ["In", 0.0315, 0.5134, 0.4959], ["In", 0.2677, 0.7859, 0.4844], ["In", 0.4839, 0.9926, 0.5029], ["In", 0.7337, 0.2696, 0.4884], ["In", 0.4842, 0.5025, 0.4768], ["In", 0.7339, 0.7444, 0.4837], ["Sb", 0.1276, 0.3679, 0.4454], ["Sb", 0.373, 0.1241, 0.4463], ["Sb", 0.1154, 0.8924, 0.4433], ["Sb", 0.3625, 0.6372, 0.4359], ["Sb", 0.6236, 0.3846, 0.4313], ["Sb", 0.8667, 0.1419, 0.439], ["Sb", 0.6111, 0.8813, 0.4414], ["Sb", 0.889, 0.6285, 0.4445], ["In", 0.0021, 0.2534, 0.3905], ["In", 0.2545, 0.0037, 0.3921], ["In", 0.0029, 0.7541, 0.3912], ["In", 0.243, 0.4933, 0.3912], ["In", 0.4943, 0.244, 0.391], ["In", 0.7487, 0.9992, 0.3918], ["In", 0.5014, 0.7534, 0.3889], ["In", 0.7624, 0.5093, 0.39], ["Sb", 0.125, 0.125, 0.3407], ["Sb", 0.375, 0.375, 0.3407], ["Sb", 0.125, 0.625, 0.3407], ["Sb", 0.375, 0.875, 0.3407], ["Sb", 0.625, 0.125, 0.3407], ["Sb", 0.875, 0.375, 0.3407], ["Sb", 0.625, 0.625, 0.3407], ["Sb", 0.875, 0.875, 0.3407], ["In", 0.0, 0.0, 0.292], ["In", 0.25, 0.25, 0.292], ["In", 0.0, 0.5, 0.292], ["In", 0.25, 0.75, 0.292], ["In", 0.5, 0.0, 0.292], ["In", 0.75, 0.25, 0.292], ["In", 0.5, 0.5, 0.292], ["In", 0.75, 0.75, 0.292], ["Sb", 0.125, 0.375, 0.2433], ["Sb", 0.375, 0.125, 0.2433], ["Sb", 0.125, 0.875, 0.2433], ["Sb", 0.375, 0.625, 0.2433], ["Sb", 0.625, 0.375, 0.2433], ["Sb", 0.875, 0.125, 0.2433], ["Sb", 0.625, 0.875, 0.2433], ["Sb", 0.875, 0.625, 0.2433], ["In", 0.0, 0.25, 0.1947], ["In", 0.25, 0.0, 0.1947], ["In", 0.0, 0.75, 0.1947], ["In", 0.25, 0.5, 0.1947], ["In", 0.5, 0.25, 0.1947], ["In", 0.75, 0.0, 0.1947], ["In", 0.5, 0.75, 0.1947], ["In", 0.75, 0.5, 0.1947], ["Sb", 0.125, 0.125, 0.146], ["Sb", 0.375, 0.375, 0.146], ["Sb", 0.125, 0.625, 0.146], ["Sb", 0.375, 0.875, 0.146], ["Sb", 0.625, 0.125, 0.146], ["Sb", 0.875, 0.375, 0.146], ["Sb", 0.625, 0.625, 0.146], ["Sb", 0.875, 0.875, 0.146], ["In", 0.0063, 0.9997, 0.0941], ["In", 0.2452, 0.2493, 0.0963], ["In", 0.0006, 0.4989, 0.0953], ["In", 0.2515, 0.752, 0.0941], ["In", 0.4982, 0.0024, 0.0945], ["In", 0.7539, 0.2413, 0.0965], ["In", 0.5, 0.4994, 0.0957], ["In", 0.7556, 0.7434, 0.0975], ["Sb", 0.1198, 0.3701, 0.0449], ["Sb", 0.3571, 0.1172, 0.0445], ["Sb", 0.1282, 0.8711, 0.0411], ["Sb", 0.3816, 0.6283, 0.0438], ["Sb", 0.6, 0.3475, 0.0486], ["Sb", 0.8714, 0.1162, 0.047], ["Sb", 0.6295, 0.867, 0.0496], ["Sb", 0.8682, 0.6151, 0.0448], ["In", 0.9645, 0.2668, 0.9985], ["In", 0.2407, 0.0016, 0.9854], ["In", 0.9824, 0.754, 0.9957], ["In", 0.256, 0.4933, 0.0005], ["In", 0.4315, 0.2797, 0.997], ["In", 0.7687, 0.9571, 0.9971], ["In", 0.5454, 0.7198, 0.9984], ["In", 0.7174, 0.4838, 0.0067], ["Sc", 0.266, 0.8713, 0.7898], ["O", 0.8619, 0.0898, 0.6758], ["O", 0.3764, 0.5542, 0.817], ["O", 0.6937, 0.7143, 0.6218], ["O", 0.7511, 0.8654, 0.5267], ["Ta", 0.0594, 0.3503, 0.664], ["Sc", 0.6423, 0.2022, 0.7159], ["O", 0.8145, 0.5041, 0.599], ["O", 0.9402, 0.3743, 0.809], ["O", 0.4147, 0.8884, 0.7982], ["Sc", 0.3418, 0.1228, 0.5919], ["O", 0.4918, 0.2249, 0.6962], ["O", 0.2375, 0.0403, 0.6861], ["O", 0.05, 0.7048, 0.8611], ["O", 0.3521, 0.2307, 0.6375], ["Sc", 0.8601, 0.187, 0.8961], ["O", 0.053, 0.8568, 0.6391], ["O", 0.9072, 0.8457, 0.8738], ["Ta", 0.4665, 0.3191, 0.5353], ["O", 0.4475, 0.0133, 0.7221], ["O", 0.8421, 0.6617, 0.8224], ["Sc", 0.6234, 0.1235, 0.9422], ["O", 0.1936, 0.4016, 0.6678], ["Sc", 0.6881, 0.506, 0.5532], ["Ta", 0.5637, 0.9278, 0.7054], ["O", 0.7069, 0.277, 0.8316], ["O", 0.5984, 0.8759, 0.7558], ["O", 0.8061, 0.9103, 0.5975], ["Sc", 0.0582, 0.3363, 0.777], ["O", 0.5053, 0.4368, 0.731], ["O", 0.4724, 0.6566, 0.7401], ["O", 0.6104, 0.4579, 0.6065], ["O", 0.9157, 0.2765, 0.6665], ["Sc", 0.6131, 0.7143, 0.7485], ["Sc", 0.4248, 0.2965, 0.7523], ["O", 0.1083, 0.6725, 0.6854], ["O", 0.9187, 0.9001, 0.9859], ["O", 0.1292, 0.6537, 0.6022], ["O", 0.9936, 0.7498, 0.7482], ["O", 0.3092, 0.9277, 0.937], ["Sc", 0.725, 0.4275, 0.6415], ["O", 0.5528, 0.0478, 0.8112], ["O", 0.3343, 0.3796, 0.9653], ["O", 0.7179, 0.2186, 0.9129], ["Sc", 0.4648, 0.5175, 0.6022], ["Sc", 0.2609, 0.2467, 0.8241], ["O", 0.2479, 0.7509, 0.5538], ["Sc", 0.1925, 0.1122, 0.7394], ["O", 0.6194, 0.9287, 0.647], ["Sc", 0.8796, 0.1781, 0.6193], ["O", 0.4205, 0.3685, 0.5847], ["Sc", 0.2031, 0.6798, 0.7347], ["O", 0.6229, 0.5904, 0.9814], ["Sc", 0.3144, 0.9013, 0.6814], ["Sc", 0.5327, 0.9985, 0.6041], ["O", 0.2757, 0.72, 0.787], ["O", 0.2143, 0.285, 0.5668], ["Sc", 0.9027, 0.693, 0.8828], ["O", 0.8426, 0.8467, 0.6772], ["Ta", 0.0221, 0.1312, 0.8228], ["O", 0.3905, 0.8579, 0.5091], ["Ta", 0.7636, 0.0009, 0.551], ["O", 0.0108, 0.9901, 0.8234], ["O", 0.6292, 0.7763, 0.6935], ["Sc", 0.769, 0.9696, 0.6571], ["O", 0.7136, 0.6498, 0.5345], ["O", 0.385, 0.5937, 0.5554], ["O", 0.6978, 0.9177, 0.8547], ["Sc", 0.5692, 0.1978, 0.8203], ["O", 0.4195, 0.4354, 0.6528], ["Sc", 0.6661, 0.6047, 0.9225], ["Sc", 0.9456, 0.5954, 0.6039], ["O", 0.2398, 0.8318, 0.7245], ["O", 0.2099, 0.8961, 0.8457], ["O", 0.4544, 0.8476, 0.6795], ["O", 0.2707, 0.8493, 0.623], ["O", 0.5366, 0.2695, 0.8725], ["O", 0.3014, 0.3002, 0.8787], ["O", 0.7929, 0.1948, 0.7381], ["O", 0.1103, 0.3517, 0.9125], ["Ta", 0.1472, 0.8009, 0.6022], ["O", 0.9805, 0.5222, 0.8961], ["Sc", 0.5506, 0.7638, 0.6401], ["Ta", 0.9215, 0.1835, 0.7117], ["Sc", 0.9616, 0.9213, 0.5888], ["O", 0.7581, 0.8829, 0.9383], ["O", 0.1998, 0.0797, 0.6002], ["O", 0.8678, 0.0366, 0.8987], ["O", 0.548, 0.1833, 0.6082], ["O", 0.0939, 0.8787, 0.5624], ["O", 0.7761, 0.7094, 0.7405], ["Sc", 0.3779, 0.1292, 0.6832], ["Sc", 0.7651, 0.7057, 0.6748], ["Sc", 0.4151, 0.0441, 0.7823], ["O", 0.8578, 0.3635, 0.8896], ["O", 0.1939, 0.1063, 0.942], ["O", 0.749, 0.3794, 0.7558], ["Sc", 0.0984, 0.1834, 0.574], ["O", 0.1429, 0.371, 0.8256], ["O", 0.6537, 0.5148, 0.8709], ["O", 0.9935, 0.0635, 0.6113], ["Sc", 0.8415, 0.971, 0.8426], ["O", 0.5717, 0.2492, 0.7648], ["O", 0.1504, 0.1247, 0.8594], ["Sc", 0.6723, 0.3462, 0.8825], ["Sc", 0.4204, 0.6857, 0.7949], ["O", 0.1369, 0.1947, 0.7887], ["O", 0.6138, 0.0129, 0.5497], ["O", 0.4764, 0.6289, 0.6433], ["O", 0.5141, 0.8527, 0.8727], ["O", 0.9124, 0.9943, 0.5377], ["Sc", 0.3698, 0.8597, 0.5686], ["O", 0.655, 0.5635, 0.7718], ["O", 0.7021, 0.5366, 0.6892], ["O", 0.3928, 0.3707, 0.4926], ["Sc", 0.1159, 0.0741, 0.65], ["Sc", 0.0659, 0.8577, 0.8571], ["Sc", 0.0138, 0.3896, 0.8634], ["Ta", 0.8634, 0.4645, 0.9296], ["Ta", 0.2461, 0.6014, 0.5608], ["O", 0.1961, 0.5449, 0.9471], ["O", 0.4841, 0.1944, 0.9495], ["Ta", 0.8723, 0.7473, 0.7774], ["O", 0.8671, 0.1296, 0.83], ["O", 0.2838, 0.5913, 0.6961], ["O", 0.695, 0.0929, 0.9879], ["O", 0.9054, 0.6547, 0.6593], ["Sc", 0.672, 0.2025, 0.5771], ["O", 0.7628, 0.1388, 0.5292], ["O", 0.9809, 0.4989, 0.5532], ["O", 0.597, 0.2605, 0.5275], ["O", 0.1719, 0.5432, 0.7729], ["Sc", 0.4377, 0.9492, 0.9066], ["Ta", 0.2493, 0.4902, 0.813], ["O", 0.9622, 0.2, 0.7714], ["O", 0.6507, 0.3349, 0.6807], ["Sc", 0.7716, 0.7602, 0.5748], ["O", 0.9979, 0.2297, 0.8655], ["O", 0.312, 0.369, 0.789], ["Sc", 0.9305, 0.9218, 0.9265], ["O", 0.1088, 0.2325, 0.6378], ["O", 0.7566, 0.0856, 0.6033], ["O", 0.4079, 0.0312, 0.6374], ["Sc", 0.6826, 0.6212, 0.8308], ["Sc", 0.5033, 0.3049, 0.6457], ["Ta", 0.6515, 0.4592, 0.7331], ["O", 0.8215, 0.6069, 0.9267], ["O", 0.9088, 0.4127, 0.9775], ["O", 0.1809, 0.5614, 0.5155], ["O", 0.3722, 0.0689, 0.8808], ["O", 0.0054, 0.7151, 0.9365], ["Sc", 0.1734, 0.5586, 0.6559], ["O", 0.8433, 0.8767, 0.7921], ["O", 0.5769, 0.725, 0.8088], ["O", 0.7193, 0.4433, 0.9409], ["Sc", 0.2178, 0.0036, 0.8919], ["O", 0.2631, 0.0227, 0.7757], ["O", 0.051, 0.1115, 0.707], ["O", 0.0225, 0.4731, 0.6393], ["Sc", 0.243, 0.4185, 0.9133], ["O", 0.0343, 0.333, 0.7186], ["O", 0.0782, 0.9358, 0.9071], ["O", 0.4104, 0.0068, 0.5609], ["O", 0.5003, 0.8419, 0.5924], ["O", 0.6543, 0.0453, 0.7029], ["Sc", 0.1051, 0.6158, 0.9063], ["O", 0.9625, 0.2571, 0.5785], ["O", 0.7717, 0.2975, 0.6055], ["O", 0.31, 0.2031, 0.7306], ["Sc", 0.8835, 0.3842, 0.568], ["Sc", 0.2797, 0.3533, 0.6166], ["O", 0.5774, 0.9793, 0.9262], ["O", 0.7043, 0.718, 0.8804], ["O", 0.7764, 0.3939, 0.5264], ["Sc", 0.1, 0.2008, 0.9134], ["Ta", 0.6504, 0.8487, 0.9035], ["O", 0.9659, 0.1992, 0.9429], ["O", 0.2543, 0.5075, 0.6045], ["O", 0.5795, 0.7496, 0.9385], ["Sc", 0.821, 0.2757, 0.7929], ["O", 0.9182, 0.734, 0.5807], ["O", 0.5464, 0.468, 0.5328], ["Sc", 0.4294, 0.5558, 0.6943], ["O", 0.1135, 0.1411, 0.5167], ["O", 0.4044, 0.195, 0.8052], ["Sc", 0.9849, 0.7635, 0.6855], ["Sc", 0.5683, 0.8925, 0.8176], ["O", 0.2049, 0.5232, 0.8678], ["Sc", 0.4133, 0.2102, 0.8972], ["O", 0.3846, 0.2013, 0.5383]]}, "definitions": "The barrier for holes is the channel's valence edge less the insulator's, and that for electrons is the insulator's conduction edge less the channel's. By our own rule, the glass's valence edge passes over one filled level for every 20 anions, which in oxides usually puts it 0.2 to 0.7 eV under the highest, and with nitrogen can put it further. Its conduction edge passes over up to as many empty levels that are spread over fewer than ten atoms.", "notes_on_the_results": {"caveats": ["The channel has next to no gap in this calculation, and any that the real one has would lower the barrier for electrons."]}, "run_times": ["r²SCAN and HSE06 on the channel's crystal in our DFT code (8 atoms): 59 s on 16 vCPUs (AMD EPYC).", "melt, quench and vibrations of the glass with PET-MAD, 6 runs (108 atoms): 968 to 3,310 s each on 4 vCPUs (AMD EPYC, Intel Xeon).", "r²SCAN relaxation of the glass in our DFT code, 6 runs (108 atoms): 245 to 1,300 s each on 16 vCPUs (AMD EPYC, Intel Xeon).", "levels of the glass in our DFT code, once with HSE06 and twice with dielectric-dependent PBE0, 6 runs (108 atoms): 256 to 630 s each on 16 vCPUs (AMD EPYC, Intel Xeon).", "melt and quench of the insulator on the channel with PET-MAD, 10 runs (278 atoms): 1,258 to 1,585 s each on 16 vCPUs (AMD EPYC).", "r²SCAN relaxation of the stack in our DFT code, 10 runs (278 atoms): 503 to 849 s each on 16 vCPUs (AMD EPYC, Intel Xeon)."]}